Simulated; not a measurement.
{"formula": "KBaNbSe4", "space_group": "P2_1/m", "property": "Bader charges", "method": {"name": "r²SCAN+rVV10, with Bader's analysis of the density", "program": "our DFT code", "known_error": "In our tests on over 100 crystals, our DFT code's and VASP's mean charges of an element differed by 0.01 e in the median, and by about 0.3 e at most, in perchlorates, where our DFT code's match a calculation with all the electrons."}, "notes": ["Sites are numbered by element in the order of the structure's list, and are given only where an element's atoms differ by 0.05 e or more.", "A Bader charge is not an oxidation state: in a salt it's usually smaller, and in an alloy it also counts how the atoms share the space.", "Our own script averages the atoms' charges, and gives any maximum of the density on a bond between two like atoms of a non-metal or metalloid to those atoms.", "The remaining notes are on the crystal's structure and ground state.", "The gap in r²SCAN+rVV10 is typically 20 to 30% too narrow, by our tests."], "values": {"mean_charges_e": {"K": 0.84, "Ba": 1.47, "Nb": 1.67, "Se": -0.99}, "charges_of_unlike_sites_e": {"Se1": -1.03, "Se2": -1.0, "Se3": -0.97}, "mean_basin_volumes_Å3": {"K": 22.6, "Ba": 27.8, "Nb": 15.6, "Se": 40.3}}, "structure": {"cell": {"a": 7.315, "b": 7.144, "c": 9.146, "beta": 108.02}, "sites": [["K", "2e", 0.2098, 0.25, 0.4253], ["Ba", "2e", 0.2734, 0.25, 0.9522], ["Nb", "2e", 0.7015, 0.25, 0.7908], ["Se", "2e", 0.8767, 0.25, 0.0615], ["Se", "2e", 0.9099, 0.25, 0.6343], ["Se", "4f", 0.4875, 0.5118, 0.737]], "relaxed_in": "r²SCAN+rVV10", "starting_structure": "a calculated one from the Alexandria database"}, "ground_state": {"method": "r²SCAN+rVV10", "program": "our DFT code", "energy_above_hull_meV_per_atom": 0, "magnetic_order": "none"}, "run_times": {"this_property": ["Our DFT code, r²SCAN+rVV10 single point with Bader charges (14 atoms, 90 k-points): 34 s on 16 vCPUs (Intel Xeon)."]}}